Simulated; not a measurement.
{"series": "Ions by the loss of C2Me2 from MCp(C2Me2)(CO), in the gas", "what_changes": "the central atom, M", "about": "These values are gathered from the members' own records, and the series may have further members that aren't given here. A pair of members is compared in the methods that have both. The methods disagree on it if two put it in opposite orders, each by more than any stated margin, and it's otherwise too close to tell if one is within that margin. Signs are counted likewise. A percentage is null where the mean size is within the margin. Agreement between methods doesn't show that they're right.", "quantities": [{"quantity": "the threshold at 0 K of dissociative ionisation, in eV", "methods_and_checks": ["A threshold is the least energy that an electron has to bring for the parts at rest, with no barrier or resonance calculated, and a negative one means that the step gives out energy. Single points in PySCF, in a triple-zeta basis with diffuse functions (quadruple zeta for CCSD(T)), on ωB97X-D3(BJ) structures, with a shared spin–orbit shift and, unless the value is vertical, zero-point energy. A member may never have been made. Each ion has the lowest form that any start reached. Other isomers weren't searched for, and may lie lower. The check that follows covers only the members that are marked as within it. On 16 measured thresholds of dissociative ionisation (of halomethanes, three hydrides and three carbonyls), ωB97M-V is off by a mean of 0.25 eV (2.1%), which passes the limit of 3% that was set beforehand, as do its trends."], "members": [{"member": "e⁻ + MnCp(C2Me2)(CO) → MnCp(CO)⁺ + MeC≡CMe + 2 e⁻", "note": "The methods disagree on the spin of MnCp(C2Me2)(CO): the singlet is lower in r²SCAN-D4 and B2GP-PLYP-D3(BJ), by up to 0.58 eV. The relaxed MnCp(C2Me2)(CO) is taken as the triplet in every method. In the reference determinant of B2GP-PLYP-D3(BJ), MnCp(C2Me2)(CO) is a mixture of spins (⟨S²⟩ is 2.68, against 2.00 for a pure triplet), which makes B2GP-PLYP-D3(BJ) less sure.", "ωB97M-V": 7.05, "PBE0-D3(BJ)": 7.23, "r²SCAN-D4": 7.95, "B2GP-PLYP-D3(BJ)": 7.15}, {"member": "e⁻ + CoCp(C2Me2)(CO) → CoCp(CO)⁺ + MeC≡CMe + 2 e⁻", "note": "The methods disagree on the spin of CoCp(CO)⁺: the doublet is lower in r²SCAN-D4, by up to 0.11 eV. The relaxed CoCp(CO)⁺ is taken as the quartet in every method. The double hybrid lies 0.72 eV outside the other functionals' range for this value. Either side may be wrong, as where one determinant describes a species badly.", "ωB97M-V": 7.91, "PBE0-D3(BJ)": 8.07, "r²SCAN-D4": 8.89, "B2GP-PLYP-D3(BJ)": 9.6}, {"member": "e⁻ + RhCp(C2Me2)(CO) → RhCp(CO)⁺ + MeC≡CMe + 2 e⁻", "ωB97M-V": 8.49, "PBE0-D3(BJ)": 8.71, "r²SCAN-D4": 8.87, "B2GP-PLYP-D3(BJ)": 8.96}, {"member": "e⁻ + IrCp(C2Me2)(CO) → IrCp(CO)⁺ + MeC≡CMe + 2 e⁻", "ωB97M-V": 9.34, "PBE0-D3(BJ)": 9.56, "r²SCAN-D4": 9.64, "B2GP-PLYP-D3(BJ)": 9.7}], "agreement": {"margin": 0.05, "all methods": {"on_each_member's_sign": {"agree": 4, "disagree": 0}, "on_each_pair's_order": {"agree": 5, "disagree": 1}}, "PBE0-D3(BJ) against ωB97M-V": {"on_each_member's_sign": {"agree": 4, "disagree": 0}, "on_each_pair's_order": {"agree": 6, "disagree": 0}, "mean_difference": 0.195, "mean_absolute_difference_as_percent_of_the_mean_size": 2.4, "mean_absolute_difference_in_changes_between_members_as_percent_of_their_mean_size": 3.0}, "r²SCAN-D4 against ωB97M-V": {"on_each_member's_sign": {"agree": 4, "disagree": 0}, "on_each_pair's_order": {"agree": 5, "disagree": 0, "too_close_to_tell": 1}, "mean_difference": 0.64, "mean_absolute_difference_as_percent_of_the_mean_size": 7.8, "mean_absolute_difference_in_changes_between_members_as_percent_of_their_mean_size": 34.4}, "B2GP-PLYP-D3(BJ) against ωB97M-V": {"on_each_member's_sign": {"agree": 4, "disagree": 0}, "on_each_pair's_order": {"agree": 5, "disagree": 1}, "mean_difference": 0.655, "mean_absolute_difference_as_percent_of_the_mean_size": 8.0, "mean_absolute_difference_in_changes_between_members_as_percent_of_their_mean_size": 65.5}}}, {"quantity": "the threshold at 0 K of dissociative attachment, with the electron on what remains, in eV", "methods_and_checks": ["A threshold is the least energy that an electron has to bring for the parts at rest, with no barrier or resonance calculated, and a negative one means that the step gives out energy. Single points in PySCF, in a triple-zeta basis with diffuse functions (quadruple zeta for CCSD(T)), on ωB97X-D3(BJ) structures, with a shared spin–orbit shift and, unless the value is vertical, zero-point energy. A member may never have been made. Each ion has the lowest form that any start reached. Other isomers weren't searched for, and may lie lower. Thresholds of attachment aren't checked against measurements."], "members": [{"member": "e⁻ + MnCp(C2Me2)(CO) → MnCp(CO)⁻ + MeC≡CMe", "note": "The methods disagree on the spin of MnCp(C2Me2)(CO): the singlet is lower in r²SCAN-D4 and B2GP-PLYP-D3(BJ), by up to 0.58 eV. The relaxed MnCp(C2Me2)(CO) is taken as the triplet in every method. In the reference determinant of B2GP-PLYP-D3(BJ), MnCp(C2Me2)(CO) is a mixture of spins (⟨S²⟩ is 2.68, against 2.00 for a pure triplet), which makes B2GP-PLYP-D3(BJ) less sure. Its own record has more doubts.", "ωB97M-V": 0.45, "PBE0-D3(BJ)": 0.43, "r²SCAN-D4": 0.65, "B2GP-PLYP-D3(BJ)": 0.84}, {"member": "e⁻ + CoCp(C2Me2)(CO) → CoCp(CO)⁻ + MeC≡CMe", "note": "The double hybrid lies 1.26 eV outside the other functionals' range for this value. Either side may be wrong, as where one determinant describes a species badly. In ωB97M-V, CoCp(CO)⁻ is a mixture of spins (⟨S²⟩ is 0.94, against 0.75 for a pure doublet), and no energy is corrected for that.", "ωB97M-V": -0.11, "PBE0-D3(BJ)": -0.01, "r²SCAN-D4": 0.25, "B2GP-PLYP-D3(BJ)": 1.5}, {"member": "e⁻ + RhCp(C2Me2)(CO) → RhCp(CO)⁻ + MeC≡CMe", "ωB97M-V": 0.3, "PBE0-D3(BJ)": 0.44, "r²SCAN-D4": 0.42, "B2GP-PLYP-D3(BJ)": 0.43}, {"member": "e⁻ + IrCp(C2Me2)(CO) → IrCp(CO)⁻ + MeC≡CMe", "ωB97M-V": 0.93, "PBE0-D3(BJ)": 1.06, "r²SCAN-D4": 0.95, "B2GP-PLYP-D3(BJ)": 1.0}], "agreement": {"margin": 0.05, "all methods": {"on_each_member's_sign": {"agree": 3, "disagree": 1}, "on_each_pair's_order": {"agree": 2, "disagree": 3, "too_close_to_tell": 1}}, "PBE0-D3(BJ) against ωB97M-V": {"on_each_member's_sign": {"agree": 3, "disagree": 0, "too_close_to_tell": 1}, "on_each_pair's_order": {"agree": 5, "disagree": 0, "too_close_to_tell": 1}, "mean_difference": 0.0875, "mean_absolute_difference_as_percent_of_the_mean_size": 21.8, "mean_absolute_difference_in_changes_between_members_as_percent_of_their_mean_size": 15.6}, "r²SCAN-D4 against ωB97M-V": {"on_each_member's_sign": {"agree": 3, "disagree": 1}, "on_each_pair's_order": {"agree": 6, "disagree": 0}, "mean_difference": 0.175, "mean_absolute_difference_as_percent_of_the_mean_size": 39.1, "mean_absolute_difference_in_changes_between_members_as_percent_of_their_mean_size": 33.6}, "B2GP-PLYP-D3(BJ) against ωB97M-V": {"on_each_member's_sign": {"agree": 3, "disagree": 1}, "on_each_pair's_order": {"agree": 3, "disagree": 3}, "mean_difference": 0.55, "mean_absolute_difference_as_percent_of_the_mean_size": 122.9, "mean_absolute_difference_in_changes_between_members_as_percent_of_their_mean_size": 149.2}}}]}